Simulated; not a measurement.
{"formula": "Ti3MnRu2", "space_group": "P4/mmm", "property": "Mössbauer parameters", "of": {"nucleus": "99Ru"}, "method": {"name": "r²SCAN", "program": "dft", "known_error": "In our tests its isomer shifts missed 11 measured ones by 0.06 mm/s on average, of a range of 1.9."}, "notes": ["The parameters are for atoms at rest. Velocities are for the γ ray of 89.4 keV. The coupling is eQVzz, for the excited level's tabulated quadrupole moment Q of +231 mb (Stone, IAEA, INDC(NDS)-0833, 2021).", "The hyperfine field rests on the calculated magnetic order, leaves out its orbital and dipolar parts, which can be as large, and isn't given as a value. In our tests on two oxides, with parallel spins, it was 0.9 and 2.9 times the measured one.", "The isomer shift is against Ru metal, from the density at the nucleus by a straight line that is fitted to the measured shifts of 11 sites. Four of those are complex ions, which we calculated in salts of our own choice. We haven't compared this nucleus's calculated couplings with measured ones.", "The gradients are those of the magnetic state, whose order, uneven filling of the orbitals or slight distortion can give a site a gradient or an asymmetry that the structure's symmetry forbids.", "The remaining notes are on the crystal's structure and ground state.", "r²SCAN can give a metal moments that are too large, or that the real one lacks, and can choose the wrong order."], "caution": "Some of these results are doubtful; see the notes after them.", "values": {"sites": {"Ru": {"isomer_shift_mm_per_s": 0.05, "quadrupole_coupling_mm_per_s": 0.05, "Vzz_1e21_V_per_m2": 0.71, "asymmetry": 0, "Vzz_axis": "along c", "contact_hyperfine_field_T": null}}}, "structure": {"cell": {"a": 3.06, "c": 9.234}, "sites": [["Ti", "1a", 0, 0, 0], ["Ti", "2g", 0, 0, 0.331], ["Mn", "1d", 0.5, 0.5, 0.5], ["Ru", "2h", 0.5, 0.5, 0.1661]], "relaxed_in": "r²SCAN", "starting_structure": "a calculated one from the Open Quantum Materials Database"}, "ground_state": {"method": "r²SCAN", "program": "dft", "energy_above_hull_meV_per_atom": 2, "magnetic_order": "antiferromagnetic"}, "notes_on_the_results": {"notes": ["At Ru, a coarser mesh of k-points changes the quadrupole coupling by 0.01 mm/s.", "At Ru the calculation gives a contact hyperfine field of size 1.3 T.", "By Löwdin's projections, Ru's d orbitals hold 7.44 electrons, and dxy + dx²−y² − (dxz + dyz)/2 − dz² is −0.01, with z along the axis of Vzz. These counts move charge from anions to cations, so they compare only between sites with like neighbours, and to about 0.03 electron. A positive imbalance makes Vzz more positive, but uneven p orbitals, which aren't counted, often outweigh it."]}, "run_times": {"this_property": ["r²SCAN single point with electric field gradients, 2 runs (12 atoms, spin-polarised): 45 s (512 k-points) and 89 s (1,156 k-points) on 16 vCPUs (AMD EPYC).", "r²SCAN single point (12 atoms, 512 k-points, spin-polarised): 46 s on 16 vCPUs (AMD EPYC).", "Together these used 48 vCPU-minutes."]}}